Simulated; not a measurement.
{"case": "Y in place of Ni at the interface of NiSi(101) on Si(111)", "method": "The results below are calculated by density functional theory, and not measured. Each follows the name of its functional. The learned potential PET-MAD relaxed 203 starting structures. From its lowest and undistorted sites, r²SCAN in our DFT code (PAW, 500 eV, Gaussian smearing of 0.1 eV) relaxed 28 to 0.02 eV/Å on a shifted 3×3 k-mesh, and gave the listed sites' values on 6×6. The slab has a dipole correction. Its two ends are held, at the distance that PET-MAD's relaxation or else the clean cell gave, unless r²SCAN's stress across it was over 0.3 GPa and so reset that. HSE06, also in our DFT code, ran on the whole cell at r²SCAN's structures. Its value is its difference from r²SCAN on 4×4, added to r²SCAN's. Taking that on 3×3 instead moves the energies and shifts that are given by up to 0.02 eV. For 3 of HSE06's sites our DFT code warned that a state with a gap or unpaired electrons might lie lower, which wasn't pursued. Band edges are the bulk crystal's in the same functional, placed in the cell by the potential at its atoms. For the lower density, only each region's lowest site, and any undistorted rival of a distorted one, were relaxed again by r²SCAN in a wider cell, with spin where they had it and values on 3×3. The meshes leave a change of under about 0.03 eV between the densities unresolved. A site has spin only where a moment is given. Nothing has spin–orbit coupling.", "check_against_measurements": "This method failed its check against measurements: r²SCAN missed 14 segregation and partition energies at silicides and germanides by 0.46 eV (root mean square), against 0.28 eV for guessing zero, though nearly all of those rest on one study each and about half weren't at equilibrium. Its shifts at the lowest site missed 22 measured changes in the effective barrier, mostly at unknown densities of dopant, by 0.26 eV, against 0.29 eV for guessing no change, and had the right sign for only 11 of the 15 that were 0.1 eV or more. No measurement tested the segregation energy from the semiconductor's interior, which site is lowest, the barriers themselves, or any value in HSE06 or at the lower density.", "numerical_checks": "In 24 cases at contacts, r²SCAN single points in VASP came within 0.08 eV of our DFT code's for one segregation energy each and any shift, and a finer k-mesh moved those by up to 0.04 eV. A longer search found no lower site for that energy but for a form of Se in Si that only a dense sheet can take. A slab thinner by a fifth moved four dopants' energies at one contact by up to 0.07 eV from the semiconductor's interior and 0.13 eV from the metal's.", "limits": "This is one ordered interface at 0 K, with one dopant atom in each cell. It has no steps, dislocations, vacancies, clusters or second phases, which can dominate a real sample, and nothing tests whether so much of the dopant would dissolve.", "interface": "Calculated figures here are r²SCAN's, unless another method is named. NiSi (MnP type, space group Pnma, with a = 5.11, b = 3.35 and c = 5.57 Å before straining) is laid with its (101) face on Si(111), and its [1 0 −1] direction along the semiconductor's [1 0 −1]. The semiconductor has r²SCAN's own lattice, and the contact is strained to fit it, by +1.9% along that direction and −0.4% across it. That leaves it under a mean tension of 2.4 GPa, which a relaxed film lacks. That stress lowers a dopant's energy inside the contact by about 0.08 eV for each 5 Å³ that it adds, and does the opposite for one that shrinks the crystal. This orientation was picked because it fits a small cell, and needn't be the one in which a real film grows. The Si ends in a plane of 4 Si. The next plane has 4 Si, and the one over it 4 Ni and 2 Si. At the interface, 3 Si lie off the contact's own sites, and are counted with it. The bonds from the semiconductor to the contact, up to 1.2 times the sum of the covalent radii, are 4 Si–Si of 2.31 to 2.40 Å. The slab has 29 Å of the semiconductor under 15 Å of the contact. The contact's far face is held on the strained crystal's sites, and is bare. Hydrogen closes every bond of the semiconductor's far face. The learned potential PET-MAD searched over where each crystal ends and how the two lie, with single atoms of Ni and Si added or removed, and r²SCAN relaxed 10 of its lowest structures. The lowest of those was taken. Short anneals with that potential then found no lower arrangement of the same atoms. The search may have missed a lower structure, and kept only abrupt ones, so any mixing or further reaction of the two crystals is left out. The structure wasn't compared with a measured one.", "definitions": "The segregation energy is that of the cell with Y on the lowest site found at the interface, less that with it on the lowest found in one side's interior, both in place of Ni. It is negative where the dopant prefers the interface, which reaches from about 3.1 Å under the boundary to 3.5 Å over it. The boundary is the height at which Si, below, meets NiSi. The energies in sites count from that lowest site at the interface. Every cell is neutral and has one dopant, so in an interior too the dopants form a sheet. Its carriers can pass to the other side, 1 to 2 nm away, so that reference isn't a bulk crystal's at a set Fermi level. The shift is the doped cell's barrier for electrons less the clean cell's, from the electrostatic potential at the deep atoms of each side, so that it includes any band bending in the first 1 to 2 nm. The barrier for holes changes by as much the other way. A barrier lies between the Fermi level and a band edge of bulk Si, and is negative where the Fermi level is in that band. Y was also tried in place of Si or as an interstitial, with DFT only where the potential put that near the lowest. Sites that replace different atoms are compared at the chemical potentials that the crystals Si and NiSi set.", "warnings": ["Some of these results are doubtful; see the notes after them."], "dopant_density_in_1e14_per_cm2": 1.95, "segregation_energy_eV": {"from the interior of NiSi": {"r2SCAN": -2.77, "HSE06": -2.87}}, "electron_barrier_shift_eV": {"r2SCAN": -0.26, "HSE06": -0.25}, "lowest_site_at_the_interface": {"relaxed_in": "r2SCAN", "place": "the second atomic layer of NiSi", "sort": "in place of Ni", "height_over_the_boundary_A": 1.4, "neighbours": "11 Si at 2.76 to 3.39 Å and 1 Ni at 3.20 Å", "replaces_atom": 100, "moved_off_that_site_A": 1.2, "largest_move_of_another_atom_A": 1.2}, "barriers_eV": {"r2SCAN": {"clean": {"for electrons": 0.39, "for holes": 0.39}, "doped": {"for electrons": 0.13, "for holes": 0.65}}, "HSE06": {"clean": {"for electrons": 0.52, "for holes": 0.64}, "doped": {"for electrons": 0.27, "for holes": 0.89}}}, "at_a_lower_density_in_r2SCAN": {"dopant_density_in_1e14_per_cm2": 0.97, "segregation_energy_eV": {"from the interior of NiSi": -3.35}, "electron_barrier_shift_eV": -0.05, "neighbours_at_the_interface": "12 Si at 2.74 to 3.45 Å and 3 Ni at 3.23 to 3.52 Å"}, "over_all_sorts_of_site_in_r2SCAN": {"lowest_sort": {"at the interface": "as an interstitial", "inside Si": "as an interstitial", "inside NiSi": "in place of Si"}, "segregation_energy_eV": {"from the interior of Si": -4.02, "from the interior of NiSi": -2.13}, "electron_barrier_shift_eV": -0.38}, "sites": [{"relaxed_in": "r2SCAN", "place": "the interior of Si", "sort": "as an interstitial", "height_over_the_boundary_A": -12.9, "neighbours": "10 Si at 2.57 to 2.87 Å", "counts_as_the_interface": false, "energy_eV": {"r2SCAN": 3.63}, "raises_the_upper_ends_levels_against_the_lowers_by_eV": {"r2SCAN": 0.3}}, {"relaxed_in": "r2SCAN", "place": "the interface", "sort": "as an interstitial", "height_over_the_boundary_A": 0.5, "neighbours": "10 Si at 2.76 to 3.37 Å and 2 Ni at 2.87 to 3.13 Å", "largest_move_of_another_atom_A": 0.6, "counts_as_the_interface": true, "energy_eV": {"r2SCAN": -0.4, "HSE06": -0.43}, "electron_barrier_shift_eV": {"r2SCAN": -0.38, "HSE06": -0.48}}, {"relaxed_in": "r2SCAN", "place": "the second atomic layer of NiSi", "sort": "in place of Ni", "height_over_the_boundary_A": 1.4, "neighbours": "8 Si at 2.79 to 3.38 Å and 1 Ni at 3.40 Å", "replaces_atom": 88, "moved_off_that_site_A": 1.1, "largest_move_of_another_atom_A": 1.2, "counts_as_the_interface": true, "energy_eV": {"r2SCAN": 0.42}, "electron_barrier_shift_eV": {"r2SCAN": -0.18}}, {"relaxed_in": "r2SCAN", "place": "the second atomic layer of NiSi", "sort": "in place of Ni", "height_over_the_boundary_A": 1.4, "neighbours": "11 Si at 2.76 to 3.39 Å and 1 Ni at 3.20 Å", "replaces_atom": 100, "moved_off_that_site_A": 1.2, "largest_move_of_another_atom_A": 1.2, "counts_as_the_interface": true, "energy_eV": {"r2SCAN": 0.0, "HSE06": 0.0}, "electron_barrier_shift_eV": {"r2SCAN": -0.26, "HSE06": -0.25}}, {"relaxed_in": "r2SCAN", "place": "the second atomic layer of NiSi", "sort": "in place of Ni", "height_over_the_boundary_A": 1.5, "neighbours": "11 Si at 2.70 to 3.42 Å and 2 Ni at 3.27 to 3.55 Å", "replaces_atom": 100, "moved_off_that_site_A": 1.1, "counts_as_the_interface": true, "energy_eV": {"r2SCAN": 0.19}, "electron_barrier_shift_eV": {"r2SCAN": -0.18}}, {"relaxed_in": "r2SCAN", "place": "the second atomic layer of NiSi", "sort": "in place of Ni", "height_over_the_boundary_A": 1.8, "neighbours": "9 Si at 2.63 to 3.45 Å and 5 Ni at 3.10 to 3.53 Å", "replaces_atom": 87, "moved_off_that_site_A": 1.1, "largest_move_of_another_atom_A": 2.2, "counts_as_the_interface": true, "energy_eV": {"r2SCAN": 0.31}, "electron_barrier_shift_eV": {"r2SCAN": -0.22}}, {"relaxed_in": "r2SCAN", "place": "the interior of NiSi", "sort": "in place of Si", "height_over_the_boundary_A": 8.6, "neighbours": "7 Ni at 2.56 to 3.18 Å and 8 Si at 2.88 to 3.35 Å", "replaces_atom": 117, "counts_as_the_interface": false, "energy_eV": {"r2SCAN": 1.86}}, {"relaxed_in": "r2SCAN", "place": "the interior of NiSi", "sort": "in place of Ni", "height_over_the_boundary_A": 8.6, "neighbours": "6 Ni at 2.70 to 3.43 Å and 8 Si at 2.73 to 3.33 Å", "replaces_atom": 116, "moved_off_that_site_A": 0.7, "largest_move_of_another_atom_A": 1.5, "counts_as_the_interface": false, "energy_eV": {"r2SCAN": 2.77, "HSE06": 2.87}}, {"relaxed_in": "r2SCAN", "place": "the interior of NiSi", "sort": "in place of Si", "height_over_the_boundary_A": 9.9, "neighbours": "7 Ni at 2.56 to 3.17 Å and 8 Si at 2.89 to 3.36 Å", "replaces_atom": 124, "counts_as_the_interface": false, "energy_eV": {"r2SCAN": 1.73}}], "change_in_an_electrons_potential_energy": {"about": "In r²SCAN, with the dopant on that lowest site: the median over the other atoms in slices of 4 Å, against the deep atoms of Si.", "height_over_the_boundary_A": [-30, -27, -23, -18, -14, -10, -6, -2, 2, 6, 10, 14, 16], "eV": [0.0, 0.0, 0.0, 0.0, 0.0, 0.0, 0.0, 0.01, 0.42, 0.29, 0.26, 0.26, 0.27]}, "structures": {"about": "Cartesian positions in Å, both relaxed in r²SCAN. The doped one has the lowest site at the interface, and began from PET-MAD's relaxed structure. Atoms count from 1.", "cell": [[0.0, 6.6678, 0.0], [-7.6993, 0.0, 0.0], [0.0, 0.0, 60.8106]], "boundary_z": 38.18, "held_atoms": [1, 2, 8, 9, 15, 16, 22, 23, 29, 30, 31, 32, 126, 127, 128, 129, 130, 131, 132, 133, 145, 146, 147, 148, 149, 150, 151, 152], "clean": ["Si -5.764 3.333 7.995", "Si -3.839 4.444 8.755", "Si -3.841 4.445 11.110", "Si -1.916 5.556 11.897", "Si -1.918 5.556 14.254", "Si -7.692 6.667 15.041", "Si -7.694 6.668 17.399", "Si -7.689 6.666 7.995", "Si -5.764 1.110 8.755", "Si -5.766 1.111 11.110", "Si -3.841 2.222 11.897", "Si -3.843 2.222 14.254", "Si -1.918 3.333 15.040", "Si -1.919 3.334 17.398", "Si -1.914 3.333 7.995", "Si -7.689 4.444 8.755", "Si -7.691 4.445 11.110", "Si -5.766 5.556 11.897", "Si -5.767 5.556 14.254", "Si -3.843 6.667 15.041", "Si -3.844 6.668 17.399", "Si -3.839 6.666 7.995", "Si -1.914 1.110 8.755", "Si -1.916 1.111 11.110", "Si -7.691 2.222 11.897", "Si -7.692 2.222 14.254", "Si -5.768 3.333 15.040", "Si -5.769 3.334 17.398", "H -5.764 3.333 6.500", "H -7.689 6.666 6.500", "H -1.914 3.333 6.500", "H -3.839 6.666 6.500", "Si -5.769 1.111 18.185", "Si -5.771 1.112 20.543", "Si -3.846 2.223 21.330", "Si -3.848 2.224 23.688", "Si -1.924 3.335 24.477", "Si -1.927 3.335 26.836", "Si -7.701 4.447 27.620", "Si -7.705 4.447 29.979", "Si -5.787 5.563 30.772", "Si -7.694 4.445 18.184", "Si -7.695 4.445 20.542", "Si -5.770 5.556 21.327", "Si -5.771 5.556 23.684", "Si -3.848 6.668 24.470", "Si -3.850 6.668 26.827", "Si -1.921 1.106 27.607", "Si -1.919 1.102 29.961", "Si -7.706 2.220 30.753", "Si -1.919 1.111 18.186", "Si -1.921 1.112 20.544", "Si -7.696 2.223 21.331", "Si -7.697 2.224 23.690", "Si -5.772 3.335 24.477", "Si -5.774 3.337 26.837", "Si -3.850 4.451 27.625", "Si -3.853 4.455 29.987", "Si -1.925 5.557 30.784", "Si -3.844 4.445 18.184", "Si -3.845 4.445 20.541", "Si -1.921 5.556 21.329", "Si -1.922 5.557 23.686", "Si -7.695 6.667 24.469", "Si -7.695 6.666 26.825", "Si -5.773 1.112 27.617", "Si -5.773 1.114 29.975", "Si -3.835 2.222 30.738", "Si -5.798 5.563 33.134", "Si -3.870 0.010 33.894", "Si -3.900 0.019 36.244", "Si -2.466 1.166 39.442", "Si -7.708 2.221 33.108", "Si -5.756 3.308 33.832", "Si -5.720 3.309 36.163", "Si -3.847 4.466 37.010", "Si -4.459 4.518 39.267", "Si -1.931 5.559 33.153", "Si -0.018 0.022 33.955", "Si -0.022 0.046 36.338", "Si -5.736 1.171 39.537", "Si -3.822 2.220 33.085", "Si -1.918 3.331 33.937", "Si -1.917 3.329 36.315", "Si -7.625 4.435 36.931", "Si -6.796 4.504 39.088", "Ni -0.251 4.511 40.892", "Ni -4.119 6.390 40.586", "Ni -2.935 6.154 42.953", "Ni -6.649 4.504 42.990", "Si -1.287 4.507 42.937", "Si -6.411 6.209 41.332", "Si -1.841 6.068 40.905", "Si -4.433 4.504 42.044", "Ni -4.482 4.506 44.382", "Ni -0.663 6.203 44.421", "Si -2.921 6.168 45.222", "Si -6.087 6.167 44.586", "Si -0.969 4.506 45.960", "Ni -0.275 1.161 40.704", "Ni -4.120 2.625 40.572", "Ni -2.932 2.857 42.950", "Ni -6.735 1.175 43.041", "Si -1.319 1.171 42.796", "Si -6.422 2.802 41.316", "Si -1.830 2.938 40.898", "Si -4.513 1.179 42.290", "Ni -4.459 1.173 44.488", "Ni -0.663 2.810 44.419", "Si -2.919 2.846 45.221", "Si -6.087 2.845 44.589", "Si -0.984 1.173 45.986", "Si -5.783 1.142 37.133", "Si -2.011 1.109 37.122", "Ni -7.106 6.168 46.731", "Ni -3.223 4.506 46.779", "Si -5.490 4.506 46.557", "Ni -0.964 4.506 48.223", "Ni -4.854 6.166 48.154", "Ni -3.620 6.172 50.486", "Ni -7.413 4.506 50.539", "Si -1.994 4.506 50.356", "Si -7.100 6.171 48.990", "Si -2.577 6.169 48.375", "Si -5.177 4.506 49.728", "Ni -5.131 4.506 51.980", "Ni -1.325 6.173 51.924", "Ni -0.077 6.173 54.255", "Ni -3.883 4.506 54.311", "Si -6.162 4.506 54.104", "Si -3.571 6.173 52.748", "Si -6.744 6.173 52.130", "Si -1.636 4.506 53.486", "Ni -7.107 2.845 46.732", "Ni -3.230 1.173 46.799", "Si -5.508 1.172 46.588", "Ni -0.968 1.173 48.227", "Ni -4.854 2.846 48.154", "Ni -3.620 2.840 50.486", "Ni -7.413 1.172 50.532", "Si -1.996 1.172 50.365", "Si -7.100 2.842 48.990", "Si -2.577 2.843 48.376", "Si -5.171 1.172 49.724", "Ni -5.131 1.172 51.980", "Ni -1.325 2.839 51.924", "Ni -0.077 2.839 54.255", "Ni -3.883 1.172 54.311", "Si -6.162 1.172 54.104", "Si -3.571 2.839 52.748", "Si -6.744 2.839 52.130", "Si -1.636 1.172 53.486"], "doped": ["Si -5.764 3.333 7.888", "Si -3.839 4.444 8.647", "Si -3.853 4.468 11.000", "Si -1.930 5.581 11.785", "Si -1.942 5.600 14.140", "Si -7.718 6.714 14.924", "Si -7.730 6.733 17.279", "Si -7.689 6.666 7.888", "Si -5.764 1.110 8.647", "Si -5.778 1.134 10.999", "Si -3.855 2.247 11.784", "Si -3.867 2.266 14.139", "Si -1.943 3.380 14.923", "Si -1.955 3.399 17.278", "Si -1.914 3.333 7.888", "Si -7.689 4.444 8.647", "Si -7.703 4.468 11.000", "Si -5.780 5.581 11.785", "Si -5.791 5.600 14.139", "Si -3.868 6.714 14.924", "Si -3.880 6.733 17.279", "Si -3.839 6.666 7.888", "Si -1.914 1.110 8.647", "Si -1.929 1.134 10.999", "Si -7.705 2.247 11.784", "Si -7.716 2.266 14.139", "Si -5.793 3.380 14.923", "Si -5.805 3.399 17.278", "H -5.764 3.333 6.393", "H -7.689 6.666 6.393", "H -1.914 3.333 6.393", "H -3.839 6.666 6.393", "Si -5.807 1.179 18.063", "Si -5.819 1.199 20.419", "Si -3.895 2.312 21.203", "Si -3.907 2.331 23.559", "Si -1.986 3.444 24.348", "Si -1.999 3.462 26.706", "Si -7.773 4.577 27.484", "Si -7.786 4.594 29.841", "Si -5.876 5.728 30.629", "Si -7.731 4.512 18.062", "Si -7.743 4.531 20.417", "Si -5.820 5.644 21.198", "Si -5.831 5.663 23.551", "Si -3.909 6.776 24.337", "Si -3.922 6.795 26.691", "Si -1.994 1.232 27.467", "Si -2.002 1.243 29.817", "Si -7.794 2.365 30.606", "Si -1.957 1.179 18.064", "Si -1.968 1.198 20.420", "Si -7.745 2.313 21.205", "Si -7.757 2.332 23.562", "Si -5.832 3.446 24.345", "Si -5.843 3.467 26.702", "Si -3.923 4.583 27.497", "Si -3.935 4.606 29.859", "Si -2.000 5.704 30.652", "Si -3.881 4.512 18.061", "Si -3.893 4.531 20.416", "Si -1.970 5.644 21.201", "Si -1.982 5.662 23.556", "Si -7.756 6.775 24.335", "Si -7.766 6.793 26.688", "Si -5.847 1.244 27.473", "Si -5.857 1.268 29.826", "Si -3.916 2.369 30.588", "Si -5.899 5.758 32.989", "Si -3.953 0.180 33.742", "Si -3.964 0.156 36.086", "Si -2.916 1.165 39.448", "Si -7.814 2.393 32.958", "Si -5.856 3.498 33.626", "Si -5.837 3.514 35.929", "Si -3.970 4.614 36.858", "Si -4.595 4.693 39.114", "Si -2.016 5.718 33.025", "Si -0.122 0.213 33.842", "Si -0.151 0.227 36.255", "Si -5.529 2.388 39.036", "Si -3.915 2.386 32.929", "Si -2.023 3.486 33.809", "Si -2.027 3.477 36.192", "Si -7.735 4.597 36.789", "Si -6.971 4.307 38.939", "Ni -0.248 4.537 40.883", "Ni -4.157 6.231 40.686", "Ni -2.926 6.178 43.014", "Ni -6.692 4.408 43.079", "Si -1.307 4.479 42.934", "Si -6.302 6.064 41.590", "Si -1.943 6.021 40.962", "Si -4.407 4.479 42.185", "Ni -4.447 4.468 44.453", "Ni -0.644 6.213 44.396", "Si -2.894 6.160 45.247", "Si -6.068 6.149 44.582", "Si -0.936 4.492 45.935", "Y -0.033 0.795 39.597", "Ni -4.061 2.837 40.635", "Ni -2.886 2.789 42.964", "Ni -6.700 1.185 43.008", "Si -1.232 1.134 42.606", "Si -6.380 2.799 41.372", "Si -1.775 2.847 40.853", "Si -4.484 1.199 42.241", "Ni -4.436 1.144 44.479", "Ni -0.645 2.764 44.396", "Si -2.876 2.802 45.220", "Si -6.058 2.796 44.640", "Si -0.966 1.157 45.987", "Si -5.821 1.351 36.895", "Si -2.171 1.279 37.113", "Ni -7.095 6.153 46.724", "Ni -3.194 4.477 46.775", "Si -5.476 4.488 46.575", "Ni -0.956 4.493 48.212", "Ni -4.841 6.156 48.159", "Ni -3.613 6.165 50.485", "Ni -7.406 4.504 50.539", "Si -1.986 4.501 50.358", "Si -7.094 6.164 48.988", "Si -2.563 6.151 48.382", "Si -5.169 4.498 49.731", "Ni -5.131 4.506 51.980", "Ni -1.325 6.173 51.924", "Ni -0.077 6.173 54.255", "Ni -3.883 4.506 54.311", "Si -6.162 4.506 54.104", "Si -3.571 6.173 52.748", "Si -6.744 6.173 52.130", "Si -1.636 4.506 53.486", "Ni -7.101 2.825 46.737", "Ni -3.209 1.156 46.814", "Si -5.485 1.152 46.592", "Ni -0.956 1.160 48.230", "Ni -4.842 2.832 48.164", "Ni -3.611 2.833 50.488", "Ni -7.409 1.166 50.536", "Si -1.990 1.166 50.368", "Si -7.094 2.834 48.995", "Si -2.564 2.831 48.384", "Si -5.166 1.163 49.728", "Ni -5.131 1.172 51.980", "Ni -1.325 2.839 51.924", "Ni -0.077 2.839 54.255", "Ni -3.883 1.172 54.311", "Si -6.162 1.172 54.104", "Si -3.571 2.839 52.748", "Si -6.744 2.839 52.130", "Si -1.636 1.172 53.486"]}, "notes_on_the_results": {"warnings": ["At the interface r²SCAN puts Y 0.40 eV lower as an interstitial, so the main values aren't those of its lowest site.", "On some of the other sites r²SCAN's Fermi level reaches a band edge, which limits their shifts.", "The cell is so narrow that on a main site, in r²SCAN, Y presses one of its neighbours to 2.38 Å from one of its copy's, against 3.58 Å in the clean cell. So the results may be far from a lone dopant's.", "Inside NiSi, r²SCAN puts Y 1.04 eV lower in place of Si, so the main value from there isn't counted from its lowest site.", "In r²SCAN the segregation energy from NiSi changes by −0.58 eV at the lower density, so the main value isn't a lone dopant's."]}, "run_times": ["r²SCAN relaxation in our DFT code, 46 runs (152 to 304 atoms): 129 to 815 s each on 16 vCPUs (AMD EPYC, Intel Xeon).", "search of the dopant's sites with the learned potential PET-MAD (152 atoms): 796 s on 16 vCPUs (AMD EPYC).", "r²SCAN single point in our DFT code, 24 runs (2 to 304 atoms): 3 to 673 s each on 16 vCPUs (AMD EPYC).", "HSE06 single point in our DFT code, 8 runs (152 to 153 atoms): 288 to 567 s each on 32 vCPUs (AMD EPYC).", "HSE06 single point in our DFT code (2 atoms): 7 s on 16 vCPUs (AMD EPYC).", "HSE06 single point in our DFT code (8 atoms): 79 s on 16 vCPUs (AMD EPYC).", "r²SCAN band edges of a bulk crystal in our DFT code, 2 runs (2 atoms): 5 s each on 16 vCPUs (AMD EPYC).", "HSE06 band edges of a bulk crystal in our DFT code (2 atoms): 7 s on 16 vCPUs (AMD EPYC)."]}